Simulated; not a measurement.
{"formula": "Ti3O3N2", "space_group": "Cmc2_1", "property": "Bader charges", "method": {"name": "r²SCAN, with Bader's analysis of the density", "program": "our DFT code", "known_error": "In our tests on over 100 crystals, our DFT code's and VASP's mean charges of an element differed by 0.01 e in the median, and by about 0.3 e at most, in perchlorates, where our DFT code's match a calculation with all the electrons."}, "notes": ["Sites are numbered by element in the order of the structure's list, and are given only where an element's atoms differ by 0.05 e or more.", "A Bader charge is not an oxidation state: in a salt it's usually smaller, and in an alloy it also counts how the atoms share the space.", "Our own script averages the atoms' charges, and gives any maximum of the density on a bond between two like atoms of a non-metal or metalloid to those atoms.", "The remaining notes are on the crystal's structure and ground state.", "The gap in r²SCAN is typically 20 to 30% too narrow, by our tests."], "values": {"mean_charges_e": {"Ti": 2.22, "O": -1.25, "N": -1.46}, "charges_of_unlike_sites_e": {"Ti1": 2.23, "Ti2": 2.16, "Ti3": 2.27, "O1": -1.2, "O2": -1.27, "O3": -1.27, "N1": -1.38, "N2": -1.53}, "mean_basin_volumes_Å3": {"Ti": 7.3, "O": 13.3, "N": 15.0}}, "structure": {"cell": {"a": 3.74, "b": 9.86, "c": 9.971}, "sites": [["Ti", "4a", 0, 0.1339, 0], ["Ti", "4a", 0, 0.1345, 0.3908], ["Ti", "4a", 0, 0.1946, 0.6954], ["O", "4a", 0, 0.0454, 0.8222], ["O", "4a", 0, 0.246, 0.1805], ["O", "4a", 0, 0.3139, 0.5188], ["N", "4a", 0, 0.0463, 0.5585], ["N", "4a", 0, 0.3029, 0.8645]], "relaxed_in": "r²SCAN", "starting_structure": "a calculated one from the Materials Project"}, "ground_state": {"method": "r²SCAN", "program": "our DFT code", "energy_above_hull_meV_per_atom": 60, "magnetic_order": "none"}, "notes_on_the_results": {"notes": ["The remaining notes are on the crystal's structure and ground state.", "Another structure of this formula, one from the Materials Project in space group Cm, lies 49 meV per atom below the crystal."]}, "run_times": {"this_property": ["Our DFT code, r²SCAN single point with Bader charges (16 atoms, 240 k-points): 36 s on 4 vCPUs (AMD EPYC)."]}}